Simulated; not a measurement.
{"material": "amorphous SiO₂/largely crystalline HfO₂ with an oxide layer of 50% Ga and 50% Yb", "family": "dipole layers between amorphous silica and largely crystalline hafnia", "design": {"dopant": "Ga", "codopant": "Yb", "share": 50}, "added_cations_1e14_per_cm2": {"Ga": 3.63, "Yb": 3.63}, "method": "Learned potentials made this structure. NEP89 quenched the two films, and PET-MAD relaxed them, and then, with every mass set to 25 u, melted the middle of the stack at 5000 K, held it at 3200 K for 4.5 ps, cooled it to 1400 K in 9 ps and then to 100 K, and relaxed it. r²SCAN in VASP at 420 eV (PAW, Γ point, dipole correction) then relaxed it for up to 12 steps, towards 0.12 eV/Å. Atoms tagged 0 stayed where the potentials put them, and those tagged 2 moved as one body. A threshold shift is the vacuum step of a blank, which is the same stack with a layer of HfO₂, less this stack's. The learned potential is poor for open 4f shells, so it melted Lu in place of Yb, and only the DFT relaxation tells the two apart. There Yb is trivalent, with its 4f electrons held in the core, so their levels are left out of the gap. Our DFT code has no PAW file of Eu, Gd or Yb with 4f in the core, so VASP calculated these cells. The undoped ones are our DFT code's.", "check_against_measurements": "This method missed its check: for six elements, differences between mean shifts were 0.32 V off, where 0.25 was allowed and predicting no change gives 0.44. That supports a large change's direction, and not its size. The other quantities are unchecked. No measured shift was compared for Ga. No measured shift was compared for Yb.", "limits": "There is no silicon channel, gate metal or fixed charge, and the layer was put at the interface by hand. The potentials have no explicit long-range electrostatics. PET-MAD's energies favour large dipoles more than r²SCAN's do, so it probably exaggerates differences between layers. The slab's free faces can set its gap. The melt's height is fixed by an assumed volume for each oxide, which the added thickness mostly repeats.", "note": "This is one small glass. Its step scatters from glass to glass by 0.6 to 1.2 V, depending on the layer, so only the mean of many is a prediction. A state's shares are of its weight inside VASP's PAW spheres, and another division would give other shares.", "zero_of_the_shifts": "The blank only adds HfO₂ to HfO₂, which should shift nothing, yet its vacuum step lies 0.26 ± 0.05 V from that of the stack with no layer, for an unknown cause. So the zero of these shifts is unsure by about that much, and those from the blank were mostly more negative than the measured ones.", "threshold_shift_of_all_cells_V": {"mean": 0.029, "standard_error": 0.077, "cells": 128, "mean_from_the_stack_with_no_layer": 0.294}, "r2SCAN": {"vacuum_step_hafnia_less_silica_eV": -2.101, "slab_gap_eV": 3.757, "highest_filled_state_shares": {"Si": 0.0, "O": 0.98, "Hf": 0.0, "Yb": 0.01, "Ga": 0.01}, "lowest_empty_state_shares": {"Si": 0.0, "O": 0.27, "Hf": 0.47, "Yb": 0.04, "Ga": 0.22}, "threshold_shift_V": 0.697, "largest_force_left_eV_per_angstrom": 0.104, "dopants": {"Ga": {"effective_coordination_number": 4.15, "oxygen_bond_angstrom": 1.894, "share_of_its_oxygens_on_Si": 0.41, "share_of_its_oxygens_on_Hf": 0.65}, "Yb": {"effective_coordination_number": 4.49, "oxygen_bond_angstrom": 2.149, "share_of_its_oxygens_on_Si": 0.53, "share_of_its_oxygens_on_Hf": 0.53}}, "Si_O_Si_bridges": 40, "oxygens_on_one_Si": 16, "O_O_bonds": 0}, "structure_from_the_learned_potentials": {"cell_angstrom": [10.5, 10.5, 29.0], "elements": "Si O Si O O Si Si O Si O O O O Si O Si O O O O Si O Si O O Si Si Si O O O O Si O O Si O O O Si O O O Si O Si O O O O O O O Si Si O O O O O O O Si Si Si O Si O O Si O O O Hf O O O Hf Hf O Hf O O O O O O O O O O Hf O O O Hf O O O Hf O O O O O Hf O O O Hf O Hf O Hf Hf O Hf O O O O O Hf Hf O Hf Hf O O O Hf O Hf Hf O O Hf O O O Hf O Hf Hf O O Yb O Ga O Ga O Ga Yb O O Yb O O O Yb O Ga O", "tags": "00001100011011111111101000011110101011010100110101001100111000000000110012211121221212212221111111212211222122122122121112221111221221122122211111111111111111111111", "positions_angstrom": [[4.75, 7.036, 8.821], [2.42, 5.132, 6.075], [0.911, 1.338, 6.34], [9.968, 1.146, 5.571], [8.825, 1.066, 12.173], [7.337, 5.676, 9.519], [4.015, 5.354, 6.453], [6.361, 6.863, 9.031], [9.177, 10.267, 6.004], [9.971, 5.401, 12.225], [4.098, 1.857, 11.892], [8.077, 5.046, 8.174], [2.059, 4.865, 16.632], [3.497, 0.868, 10.812], [6.491, 4.688, 10.513], [9.548, 6.784, 11.421], [3.25, 4.693, 10.338], [1.48, 0.914, 19.91], [4.395, 0.932, 9.447], [10.396, 7.518, 10.193], [1.96, 4.866, 9.43], [4.184, 5.686, 8.061], [3.042, 8.49, 10.878], [8.884, 2.545, 8.286], [4.571, 6.675, 5.664], [6.017, 2.934, 6.428], [1.333, 4.062, 6.668], [7.323, 1.319, 11.651], [2.007, 8.866, 9.69], [4.977, 4.344, 12.76], [3.702, 9.842, 11.387], [9.097, 10.41, 7.644], [1.966, 6.489, 16.266], [2.568, 8.235, 5.684], [1.909, 1.144, 10.671], [8.727, 3.839, 7.312], [0.51, 0.057, 12.635], [6.968, 1.147, 10.046], [7.56, 3.459, 6.223], [0.568, 4.236, 11.895], [10.188, 4.301, 6.675], [6.986, 2.822, 12.173], [1.618, 2.688, 5.834], [0.97, 7.788, 9.036], [1.788, 6.393, 8.916], [0.402, 1.153, 11.362], [4.386, 8.223, 7.76], [0.236, 2.655, 12.034], [6.209, 0.022, 7.68], [9.962, 0.782, 10.058], [0.701, 8.116, 7.502], [10.209, 9.089, 5.483], [0.66, 4.482, 10.299], [6.492, 0.284, 14.156], [6.171, 10.5, 6.049], [0.667, 1.459, 7.94], [8.256, 6.435, 10.566], [5.719, 1.722, 14.551], [4.149, 7.383, 10.314], [5.818, 1.536, 5.588], [7.659, 10.104, 5.474], [1.819, 3.884, 8.19], [4.148, 8.184, 6.138], [5.887, 1.155, 8.789], [1.2, 8.951, 6.198], [4.926, 4.071, 6.035], [9.696, 1.158, 8.53], [5.078, 9.391, 5.548], [7.231, 5.39, 13.142], [6.53, 4.368, 12.132], [1.77, 10.483, 6.209], [5.759, 2.565, 7.998], [8.798, 4.619, 16.099], [4.285, 2.532, 23.102], [0.285, 9.536, 21.514], [5.609, 9.6, 14.775], [3.293, 0.03, 16.05], [5.333, 9.67, 19.477], [6.951, 7.782, 21.999], [8.617, 7.393, 16.059], [4.288, 6.031, 23.101], [3.142, 0.783, 23.524], [6.464, 2.264, 17.774], [5.584, 7.78, 23.471], [6.751, 4.032, 19.834], [0.287, 6.034, 21.513], [5.536, 9.534, 21.515], [3.848, 2.74, 17.856], [0.332, 4.282, 23.468], [8.061, 2.532, 21.71], [8.064, 6.032, 21.708], [2.141, 9.614, 19.308], [1.161, 2.229, 17.487], [6.147, 4.316, 16.177], [8.794, 9.574, 17.491], [1.449, 0.606, 16.199], [3.31, 7.315, 15.997], [6.648, 0.793, 19.834], [8.392, 4.282, 23.521], [0.176, 6.17, 19.364], [5.533, 2.533, 21.515], [3.144, 7.783, 23.523], [1.108, 6.913, 17.621], [9.627, 4.412, 18.893], [0.282, 2.531, 21.511], [9.537, 2.531, 23.098], [3.141, 4.283, 23.526], [1.052, 9.766, 17.685], [5.583, 4.281, 23.471], [9.54, 9.531, 23.102], [3.809, 8.856, 18.41], [9.536, 6.031, 23.099], [0.335, 0.783, 23.471], [0.105, 2.402, 19.286], [1.7, 4.282, 21.998], [2.814, 9.533, 21.711], [10.242, 8.283, 16.728], [5.536, 6.032, 21.514], [8.009, 0.363, 14.757], [0.216, 1.805, 14.937], [1.539, 7.798, 19.945], [8.394, 0.784, 23.526], [4.287, 9.532, 23.1], [6.95, 0.782, 22.0], [0.867, 7.008, 15.171], [7.797, 4.041, 17.768], [7.443, 7.893, 17.716], [9.087, 2.348, 17.474], [2.811, 2.533, 21.713], [2.814, 6.031, 21.711], [5.197, 2.47, 19.441], [5.584, 0.784, 23.473], [1.7, 0.782, 21.996], [4.588, 8.868, 16.317], [9.336, 7.386, 18.67], [8.062, 9.533, 21.718], [1.702, 7.782, 21.997], [4.361, 4.756, 19.223], [8.393, 7.779, 23.525], [0.334, 7.784, 23.47], [6.95, 4.282, 21.997], [9.261, 1.034, 19.639], [4.992, 2.763, 16.17], [8.019, 0.758, 18.18], [4.08, 0.707, 19.636], [1.55, 4.302, 19.652], [0.116, 3.539, 16.096], [9.52, 7.865, 12.603], [5.841, 5.808, 19.558], [6.376, 7.775, 19.72], [4.35, 2.672, 13.399], [1.836, 4.595, 12.831], [9.593, 0.725, 13.859], [0.769, 8.459, 13.421], [2.415, 7.676, 12.153], [0.289, 9.652, 15.221], [3.418, 5.631, 12.082], [6.247, 9.721, 17.681], [6.024, 7.414, 16.346], [3.487, 3.045, 14.936], [7.284, 5.9, 15.165], [7.121, 5.9, 18.163], [2.835, 4.248, 18.303], [6.437, 0.262, 12.529]]}, "structure_after_r2SCAN": {"cell_angstrom": [10.5, 10.5, 29.0], "elements": "Si O Si O O Si Si O Si O O O O Si O Si O O O O Si O Si O O Si Si Si O O O O Si O O Si O O O Si O O O Si O Si O O O O O O O Si Si O O O O O O O Si Si Si O Si O O Si O O O Hf O O O Hf Hf O Hf O O O O O O O O O O Hf O O O Hf O O O Hf O O O O O Hf O O O Hf O Hf O Hf Hf O Hf O O O O O Hf Hf O Hf Hf O O O Hf O Hf Hf O O Hf O O O Hf O Hf Hf O O Yb O Ga O Ga O Ga Yb O O Yb O O O Yb O Ga O", "tags": "00001100011011111111101000011110101011010100110101001100111000000000110012211121221212212221111111212211222122122122121112221111221221122122211111111111111111111111", "positions_angstrom": [[4.75, 7.036, 8.821], [2.42, 5.132, 6.075], [0.911, 1.338, 6.34], [9.968, 1.146, 5.571], [8.778, 1.027, 12.168], [7.324, 5.662, 9.491], [4.015, 5.354, 6.453], [6.361, 6.863, 9.031], [9.177, 10.267, 6.004], [9.971, 5.447, 12.23], [4.173, 1.92, 11.752], [8.077, 5.046, 8.174], [1.895, 4.996, 16.414], [3.495, 0.897, 10.744], [6.449, 4.674, 10.456], [9.511, 6.806, 11.404], [3.255, 4.698, 10.332], [1.299, 1.097, 19.685], [4.383, 0.889, 9.386], [10.405, 7.53, 10.206], [1.973, 4.881, 9.414], [4.184, 5.686, 8.061], [3.032, 8.528, 10.858], [8.884, 2.545, 8.286], [4.571, 6.675, 5.664], [6.017, 2.934, 6.428], [1.333, 4.062, 6.668], [7.296, 1.346, 11.63], [1.993, 8.893, 9.675], [4.956, 4.375, 12.728], [3.67, 9.888, 11.378], [9.097, 10.41, 7.644], [1.824, 6.62, 16.085], [2.568, 8.235, 5.684], [1.919, 1.226, 10.635], [8.727, 3.839, 7.312], [0.529, 0.12, 12.572], [6.958, 1.17, 10.034], [7.56, 3.459, 6.223], [0.554, 4.28, 11.862], [10.188, 4.301, 6.675], [7.017, 2.862, 12.158], [1.618, 2.688, 5.834], [0.97, 7.788, 9.036], [1.815, 6.414, 8.918], [0.417, 1.208, 11.323], [4.386, 8.223, 7.76], [0.188, 2.707, 11.972], [6.209, 0.022, 7.68], [9.959, 0.793, 10.058], [0.701, 8.116, 7.502], [10.209, 9.089, 5.483], [0.651, 4.552, 10.276], [6.372, 0.383, 14.109], [6.171, 10.5, 6.049], [0.667, 1.459, 7.94], [8.268, 6.397, 10.523], [5.596, 1.816, 14.494], [4.133, 7.405, 10.31], [5.818, 1.536, 5.588], [7.659, 10.104, 5.474], [1.819, 3.884, 8.19], [4.148, 8.184, 6.138], [5.887, 1.155, 8.789], [1.2, 8.951, 6.198], [4.926, 4.071, 6.035], [9.696, 1.158, 8.53], [5.078, 9.391, 5.548], [7.198, 5.462, 13.014], [6.497, 4.38, 12.071], [1.77, 10.483, 6.209], [5.759, 2.565, 7.998], [8.684, 4.848, 15.943], [4.089, 2.73, 22.856], [0.089, 9.734, 21.267], [5.454, 9.685, 14.641], [3.102, 0.071, 15.827], [5.195, 9.857, 19.24], [6.755, 7.98, 21.753], [8.478, 7.615, 15.878], [4.092, 6.229, 22.854], [2.946, 0.981, 23.277], [6.309, 2.448, 17.557], [5.388, 7.979, 23.225], [6.573, 4.207, 19.606], [0.091, 6.232, 21.267], [5.34, 9.733, 21.269], [3.715, 2.89, 17.642], [0.136, 4.48, 23.222], [7.865, 2.73, 21.464], [7.868, 6.231, 21.462], [2.017, 9.81, 19.103], [1.014, 2.393, 17.29], [6.055, 4.522, 15.998], [8.676, 9.733, 17.367], [1.32, 0.769, 16.014], [3.188, 7.402, 15.796], [6.481, 0.983, 19.595], [8.196, 4.481, 23.275], [0.043, 6.33, 19.145], [5.337, 2.732, 21.268], [2.947, 7.982, 23.276], [0.996, 7.052, 17.448], [9.486, 4.568, 18.686], [0.086, 2.73, 21.264], [9.341, 2.73, 22.852], [2.945, 4.481, 23.28], [0.93, 9.925, 17.482], [5.387, 4.48, 23.225], [9.344, 9.73, 22.855], [3.674, 9.007, 18.218], [9.34, 6.23, 22.852], [0.139, 0.982, 23.224], [-0.065, 2.575, 19.066], [1.504, 4.481, 21.751], [2.617, 9.732, 21.465], [10.111, 8.447, 16.588], [5.34, 6.23, 21.268], [7.86, 0.479, 14.772], [0.084, 1.934, 14.79], [1.374, 8.011, 19.721], [8.198, 0.983, 23.28], [4.091, 9.731, 22.854], [6.754, 0.981, 21.754], [0.722, 7.188, 15.03], [7.658, 4.229, 17.562], [7.314, 8.08, 17.515], [8.922, 2.538, 17.218], [2.614, 2.732, 21.466], [2.618, 6.23, 21.465], [5.046, 2.632, 19.213], [5.387, 0.982, 23.226], [1.504, 0.98, 21.75], [4.43, 8.97, 16.156], [9.218, 7.536, 18.445], [7.866, 9.731, 21.471], [1.506, 7.981, 21.751], [4.204, 4.929, 18.963], [8.197, 7.978, 23.279], [0.138, 7.982, 23.223], [6.753, 4.481, 21.751], [9.072, 1.24, 19.382], [4.893, 2.977, 15.997], [7.862, 0.938, 17.909], [3.909, 0.868, 19.392], [1.398, 4.49, 19.45], [-0.055, 3.691, 15.888], [9.429, 7.922, 12.553], [5.672, 5.999, 19.308], [6.234, 7.983, 19.512], [4.198, 2.728, 13.281], [1.838, 4.634, 12.78], [9.495, 0.708, 13.846], [0.701, 8.57, 13.285], [2.38, 7.72, 12.124], [0.073, 9.828, 15.055], [3.418, 5.698, 12.04], [6.11, 9.897, 17.455], [5.878, 7.55, 16.21], [3.322, 3.092, 14.816], [7.198, 6.102, 14.992], [7.031, 6.09, 17.99], [2.667, 4.381, 18.077], [6.367, 0.324, 12.49]]}, "run_times": ["melt and quench of 2 cells with the learned potential PET-MAD, 64 runs (164 atoms): 2,583 to 5,877 s each on 4 vCPUs (AMD EPYC, Intel Xeon).", "r²SCAN relaxation in VASP, 128 runs (164 atoms): 961 to 6,635 s each on 16 vCPUs (AMD EPYC, Intel Xeon).", "HSE06 single point in VASP, 4 runs (164 atoms): 1,147 to 1,885 s each on 16 vCPUs (AMD EPYC, Intel Xeon)."]}